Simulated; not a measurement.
{"formula": "AgBSe2", "space_group": "I-42d", "property": "point defect", "of": {"defect": "Er on Ag's site"}, "method": {"name": "r²SCAN supercell at one k-point, searched from several starting structures in PBEsol, corrected for its size, and set against HSE06's band edges, with the 4f electrons of Er held in the core, as many as Er³⁺ has", "program": "VASP 6.6.1, with our DFT code for the band edges and the permittivity, and pydefect 0.10.1 for the correction", "known_error": "This sort of defect wasn't checked systematically, but donors' levels deeper than 0.1 eV were 0.4 eV from measured ones on average, and anion vacancies' 0.6 eV; any level at which the 4f shell of Er gains or loses an electron is missing, and so is any charge that needs one; formation energies were 0.5 eV off for Schottky and Frenkel pairs, nearly all in halides, and a like calculation of neutral oxygen vacancies was 0.8 eV off."}, "notes": ["Charges from +2 to −2 were calculated, in a supercell of 48 atoms whose images lie 10.2 Å apart. There, at one mean-value k-point, away from Γ, VASP relaxed 20 defect structures with PBEsol, and then, with r²SCAN, the best at each charge that the defect held. A relaxation stops, often at its first step in the second functional, once it is predicted to gain under 4 meV more in the first or 8 meV in the second, and that gain is counted. One that runs out of steps may have up to 50 meV left. The size correction (after Kumagai and Oba) uses a static permittivity of 9.3 to 10.8 by axis.", "Only the nearest neighbours are listed, so longer bonds may be left out.", "The remaining notes are on the crystal's structure and ground state.", "r²SCAN puts Cu's and Ag's filled d levels too high, so such a compound's gap is typically 0.6 to 1.1 eV too narrow, and can close."], "caution": "Some of these results are doubtful; see the notes after them.", "values": {"stable_charges": null, "transition_levels": null, "formation_energy_with_fermi_level_at_valence_band_top_eV": null, "formation_energy_with_fermi_level_in_mid_gap_eV": null}, "structure": {"cell": {"a": 5.79, "c": 9.119}, "sites": [["Ag", "4a", 0, 0, 0], ["B", "4b", 0, 0, 0.5], ["Se", "8d", 0.3302, 0.25, 0.125]], "relaxed_in": "r²SCAN", "starting_structure": "a calculated one from the Alexandria database"}, "ground_state": {"method": "r²SCAN", "program": "our DFT code", "energy_above_hull_meV_per_atom": 54, "magnetic_order": "none"}, "notes_on_the_results": {"notes": ["The band edges are HSE06's, by our DFT code, 2.6 eV apart. Aligned by the mean electrostatic potential, HSE06's valence-band top lies 0.35 eV below r²SCAN's, and its conduction-band bottom 0.13 eV above r²SCAN's, whose gap is 2.13 eV with the supercell's settings. Unless it is said below, a deep level stays put while those edges move, so its depth changes by that edge's shift.", "The defect's levels aren't settled, since at a charge of 0, −1 and −2 the whole cell rearranged. Started from the same rearrangement, the perfect supercell gains nothing that matters in PBEsol, so the rearrangement is the defect's own, and reaches too far for this cell.", "The study goes on without counting those runs of the defect, so none of the numbers below is settled. That leaves no calculated state at a charge of −1 and −2, though one there may be stable. It may lie far lower, so any formation energy below may be far too high, and any charge beyond those that were calculated is a guess. As the Fermi level rises through the gap, the defect's charge goes from +2 to +1, then 0. (+2/+1) lies 1.48 eV above the valence-band top and 1.14 eV below the conduction-band bottom. (+1/0) lies 1.72 eV above the valence-band top and 0.90 eV below the conduction-band bottom.", "At a charge of +2, it has 6 Se at 2.73 to 3.19 Å and 1 Ag at 3.28 Å, where Ag had 4 Se at 2.66 Å, and lies 0.6 Å off the site. At a charge of +1, with one unpaired electron and 48% of the atoms' spin on one B, it has 6 Se at 2.71 to 2.99 Å and 1 Ag at 3.21 Å, where Ag had 4 Se at 2.66 Å, and lies 0.9 Å off the site, and one B atom has moved 1.2 Å off its site. At a charge of 0, it has 1 B at 2.50 Å, 5 Se at 2.64 to 2.94 Å and 2 Ag at 3.04 to 3.44 Å, where Ag had 4 Se at 2.66 Å (of which 1 Se is now 3.44 Å away), and lies 1.3 Å off the site.", "Formation energy, not settled: 3.61 eV with the Fermi level in mid-gap (0.99 eV at the valence-band top and 4.18 eV at the conduction-band bottom), under the conditions of growth that favour the defect most, with chemical potentials, counted from the elements at 0 K, of −5.34 eV for Er and −0.15 eV for Ag, in equilibrium with solid BSe from our own calculations, solid BSe₂ from the Materials Project, solid Ag₈BSe₆ (structure by analogy) and solid ErAgSe₂ (structure by analogy). These energies put the crystal 54 meV per atom above its competing phases of other formulas, so it is taken as level with them, which narrows the chemical potentials' range or fixes them.", "At a charge of +1 the defect can capture a hole from the valence-band top, which frees 1.48 eV. Its luminescence isn't settled, since its levels aren't, so these numbers are only for information. The atoms then move, by 11.4 amu^½ Å in mass-weighted distance, and give 0.68 eV to phonons, so the emission peaks at 0.80 eV. By the forces that set off that motion, the phonons' mean energy is 24 meV, and so the Huang–Rhys factor is 28. That makes the band 0.30 eV wide at half its height in the cold, and 0.46 eV at 300 K. The two states' parabolas cross 0.24 eV up, which is the classical barrier to capture without light. Any error in HSE06's gap passes into these energies.", "At a charge of 0, −1 and −2 at least one starting structure didn't settle, or rearranged the whole cell, and is left out. The 4f electrons of Er are held in the core, so any band edge, level or trapping that they would bring is left out.", "These further numbers aren't settled. States at a charge of 0, −1 and −2 aren't counted, since the whole cell rearranged. If they are counted, then by r²SCAN's own states, at +2, +1, 0, −1 and −2, (+2/0) lies 1.18 eV below the conduction-band bottom, (0/−1) lies 1.15 eV below the conduction-band bottom and (−1/−2) lies 0.76 eV below the conduction-band bottom."]}, "run_times": {"this_property": ["Our DFT code, r²SCAN single point (8 atoms, 75 k-points): 8 s on 4 vCPUs (Intel Xeon Platinum 8488C).", "Our DFT code, HSE06 single point with band energies (8 atoms, 75 k-points, bands at 5 k-points): 72 s on 16 vCPUs (Intel Xeon).", "Our DFT code, r²SCAN single point with band energies (8 atoms, 5×5×5 k-mesh, bands at 4 k-points): 7 s on 4 vCPUs (Intel Xeon).", "Our DFT code, r²SCAN DFPT Γ-point phonons, permittivity and Born charges with their ground state (8 atoms, 5×5×5 k-mesh, further k-points of its own for the field's response): 32 s on 16 vCPUs (AMD EPYC).", "pydefect, finite-size charge corrections, 23 runs: 2 to 3 s each on 4 vCPUs (AMD EPYC), summing to 56 s.", "Its runs, timed or not, include those on the perfect crystal, and any on an element, but not those behind its hull of competing phases."]}}